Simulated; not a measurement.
{"material": "amorphous C₄₆H₃₂Si₂₂ at 2.333 g/cm³", "family": "covalent amorphous films", "design": {"base": "C", "second": "Si", "second_percent": 22, "third": "H", "third_percent": 32, "fourth": null, "fourth_percent": 0, "packing": 97}, "nominal_atomic_percent": {"C": 46.0, "H": 32.0, "Si": 22.0}, "method": "One cell of this glass, which learned potentials quenched from the melt and DFT then relaxed. One cell's values scatter about the glass's. Springs hindered gas molecules from forming while it was hot, and where there is Si they also hinder any O from bonding to C or H. The density is an input. So fast a quench leaves far more dangling bonds than a real film has, and the composition may really crystallise or unmix. VASP then calculated the cells in r²SCAN+rVV10 at one k-point, without spin. A learned potential proposes how the ions follow a strain or a field, and directions in which it slides are pinned. That can leave one cell's modulus a fifth too high. The moduli are Voigt's averages, an upper bound. Neighbours are counted within 0.4 Å of the sum of their covalent radii but not across four-membered rings, and their means are over the atoms other than hydrogen. The mean bond length averages each kind of bond's median, and leaves out bonds to hydrogen. The formation energy is from the elements' crystals and molecules, with no correction. The electrons' responses are plain r²SCAN's. The spectrum is of independent electrons on a finer mesh, with the empty bands raised by HSE06's shift. The index is at 633 nm, from ε∞ in a finite field, with that spectrum's dispersion.", "check_against_measurements": {"summary": "Against measurements on deposited films, at their measured densities, this method's mean error, and its root-mean-square error in a change, were: Young's modulus 15% high and 31% (9 cases, and 4 with no value); index 31% high and 76% (10 cases, and 7 with no value); dielectric constant κ 4% low and 23% (13 cases, and 1 with no value). Over amorphous materials of all sorts, they were 1% high and 2% for 50 bond lengths, and 1% high and 13% for 53 coordination numbers. The index did no better than predicting no change. No formation energy or thermal conductivity was compared.", "properties": {"Young's modulus": {"bar": "missed, with an error in a change of 31%, against a bar of 22% and 143% for predicting no change", "least_change_taken_as_resolved": "37%"}, "dielectric constant κ": {"bar": "missed, with an error in a change of 23%, against a bar of 15% and 40% for predicting no change", "least_change_taken_as_resolved": "27%"}, "mean bond length": {"bar": "missed, with an error in a change of 2.7% among films, against a bar of 2% and 22% for predicting no change", "least_change_taken_as_resolved": "4%"}, "mean coordination number": {"bar": "missed, with an error in a change of 13% (15% among films), against a bar of 10% and 69% for predicting no change", "least_change_taken_as_resolved": "17%"}}, "failed": {"refractive index": "an error in a change of 76%, against a bar of 3.5% and 18% for predicting no change"}}, "atoms_in_the_cell": {"C": 60, "H": 42, "Si": 29}, "density_g_per_cm3": 2.333, "youngs_modulus_gpa": 201.487, "mean_coordination": 4.0, "mean_bond_length_angstrom": 1.811, "formation_energy_ev_per_atom": 0.113, "pressure_gpa": 2.915, "bulk_modulus_gpa": 116.704, "shear_modulus_gpa": 83.104, "failures": [], "structure_from_the_learned_potential": {"cubic_cell_side_angstrom": 10.394, "positions_angstrom": {"C": [[6.139, 2.302, 8.509], [1.071, 6.566, 0.6], [9.417, 0.449, 7.32], [8.279, 6.796, 1.368], [2.894, 10.077, 6.902], [9.75, 3.161, 8.393], [3.183, 5.16, 8.819], [5.626, 2.216, 5.837], [7.327, 9.341, 2.208], [7.859, 0.87, 9.51], [9.003, 4.206, 1.587], [10.233, 0.726, 8.574], [3.971, 2.476, 2.052], [9.086, 2.028, 5.537], [0.436, 2.169, 8.523], [5.297, 6.997, 2.942], [1.542, 2.464, 7.461], [0.866, 7.426, 5.892], [4.074, 1.973, 5.935], [0.661, 5.852, 3.31], [1.774, 3.756, 0.728], [8.444, 1.609, 6.884], [6.3, 3.21, 1.615], [6.195, 4.633, 2.423], [2.741, 7.815, 3.362], [9.35, 1.194, 2.391], [5.406, 5.901, 1.767], [0.011, 4.61, 6.103], [3.875, 5.663, 1.482], [1.571, 0.718, 4.388], [4.515, 9.8, 1.44], [3.468, 1.332, 9.543], [6.442, 1.925, 2.644], [7.768, 5.28, 8.528], [7.74, 4.17, 7.363], [1.444, 0.664, 1.207], [8.422, 2.842, 7.931], [4.635, 10.097, 4.066], [6.065, 7.961, 9.953], [10.364, 8.77, 2.642], [6.2, 9.724, 7.081], [5.195, 5.387, 6.579], [5.5, 4.113, 3.648], [2.742, 4.815, 5.737], [8.094, 5.98, 4.502], [4.029, 3.615, 3.211], [9.292, 9.27, 10.157], [3.907, 5.819, 5.783], [10.188, 4.514, 8.66], [9.305, 0.403, 9.805], [0.823, 3.059, 3.418], [7.583, 2.358, 9.132], [3.317, 4.941, 2.79], [6.883, 5.008, 9.752], [8.374, 3.072, 4.635], [9.194, 5.549, 9.105], [0.566, 5.066, 7.499], [4.995, 2.909, 0.943], [6.822, 0.595, 0.174], [1.524, 2.305, 4.457]], "H": [[1.049, 7.338, 10.211], [1.9, 9.65, 7.01], [2.313, 8.413, 4.166], [4.609, 3.8, 0.44], [5.557, 9.352, 6.293], [5.046, 7.822, 9.587], [7.113, 8.897, 3.174], [10.281, 7.457, 6.378], [6.243, 7.131, 3.448], [0.674, 0.022, 8.611], [5.881, 4.676, 9.465], [3.721, 9.821, 0.707], [6.713, 8.116, 9.095], [1.599, 7.668, 6.66], [3.617, 9.384, 7.331], [9.98, 5.727, 3.3], [8.751, 6.847, 4.584], [10.1, 0.253, 6.493], [5.699, 9.508, 8.022], [6.07, 5.776, 6.056], [4.156, 4.693, 8.968], [7.1, 6.344, 4.757], [9.95, 8.554, 3.639], [8.894, 9.895, 7.459], [10.301, 8.895, 9.964], [1.749, 10.185, 0.63], [0.63, 6.14, 7.61], [7.592, 0.271, 8.635], [9.53, 6.511, 8.704], [7.443, 6.208, 8.046], [3.166, 0.286, 9.632], [0.944, 0.306, 5.192], [3.532, 6.706, 1.557], [9.222, 1.1, 4.976], [3.555, 6.722, 6.3], [8.664, 8.751, 9.422], [7.108, 9.121, 7.057], [3.388, 6.151, 8.402], [5.569, 10.106, 4.625], [5.35, 4.882, 4.399], [0.883, 8.239, 5.177], [5.21, 5.974, 7.498]], "Si": [[6.582, 1.166, 7.012], [5.954, 3.639, 7.095], [9.46, 2.945, 2.972], [2.523, 5.304, 0.158], [10.146, 1.341, 0.736], [6.154, 9.39, 0.74], [2.603, 2.081, 0.817], [6.634, 6.471, 0.463], [1.106, 5.7, 5.12], [3.137, 3.174, 4.856], [0.351, 3.237, 10.103], [4.311, 8.652, 2.872], [1.187, 7.348, 2.392], [3.077, 1.444, 7.605], [3.832, 6.334, 3.932], [4.827, 0.909, 2.597], [6.54, 2.72, 4.297], [9.608, 5.761, 0.561], [2.194, 4.297, 7.483], [3.309, 0.338, 5.188], [0.591, 0.175, 2.788], [7.609, 0.738, 1.981], [5.27, 1.641, 9.963], [1.551, 4.409, 2.53], [7.618, 3.567, 0.331], [8.845, 8.559, 1.525], [0.453, 2.777, 5.911], [7.935, 5.434, 2.654], [8.603, 4.599, 5.689]]}}, "structure_relaxed_by_dft": {"cubic_cell_side_angstrom": 10.394, "positions_angstrom": {"C": [[6.14, 2.302, 8.516], [1.075, 6.562, 0.597], [9.406, 0.435, 7.297], [8.268, 6.813, 1.355], [2.909, 10.048, 6.942], [9.749, 3.163, 8.347], [3.2, 5.171, 8.821], [5.633, 2.204, 5.839], [7.329, 9.358, 2.211], [7.867, 0.868, 9.499], [8.989, 4.213, 1.599], [10.228, 0.725, 8.543], [3.965, 2.484, 2.087], [9.085, 2.011, 5.528], [0.408, 2.174, 8.465], [5.314, 7.01, 2.952], [1.566, 2.465, 7.467], [0.832, 7.435, 5.892], [4.075, 1.968, 5.949], [0.66, 5.862, 3.307], [1.79, 3.743, 0.721], [8.451, 1.601, 6.877], [6.29, 3.225, 1.632], [6.185, 4.645, 2.423], [2.738, 7.827, 3.364], [9.364, 1.208, 2.386], [5.404, 5.907, 1.776], [0.009, 4.614, 6.135], [3.879, 5.685, 1.484], [1.581, 0.682, 4.393], [4.51, 9.821, 1.438], [3.48, 1.324, 9.553], [6.444, 1.938, 2.648], [7.742, 5.28, 8.517], [7.736, 4.17, 7.368], [1.432, 0.669, 1.188], [8.414, 2.837, 7.926], [4.659, 10.09, 4.079], [6.036, 7.975, 9.954], [10.357, 8.782, 2.619], [6.214, 9.686, 7.051], [5.195, 5.379, 6.582], [5.485, 4.121, 3.65], [2.74, 4.819, 5.736], [8.101, 5.997, 4.513], [4.028, 3.631, 3.212], [9.298, 9.273, 10.127], [3.909, 5.831, 5.803], [10.162, 4.521, 8.687], [9.311, 0.407, 9.788], [0.821, 3.064, 3.459], [7.601, 2.349, 9.127], [3.317, 4.95, 2.786], [6.865, 5.0, 9.749], [8.367, 3.082, 4.643], [9.161, 5.56, 9.09], [0.584, 5.056, 7.532], [4.985, 2.906, 0.967], [6.835, 0.612, 0.176], [1.555, 2.26, 4.455]], "H": [[1.065, 7.327, 10.194], [1.914, 9.616, 7.057], [2.29, 8.431, 4.157], [4.584, 3.788, 0.455], [5.551, 9.337, 6.263], [5.003, 7.857, 9.6], [7.154, 8.886, 3.177], [10.253, 7.428, 6.401], [6.263, 7.158, 3.452], [0.682, 0.031, 8.586], [5.86, 4.657, 9.483], [3.735, 9.823, 0.683], [6.683, 8.126, 9.089], [1.584, 7.696, 6.64], [3.636, 9.354, 7.375], [9.979, 5.723, 3.318], [8.757, 6.871, 4.592], [10.09, 0.233, 6.469], [5.74, 9.44, 8.001], [6.08, 5.71, 6.03], [4.187, 4.729, 8.978], [7.102, 6.365, 4.755], [9.929, 8.558, 3.614], [8.877, 9.88, 7.443], [10.319, 8.9, 9.969], [1.74, 10.176, 0.625], [0.669, 6.132, 7.652], [7.587, 0.244, 8.638], [9.507, 6.52, 8.682], [7.394, 6.205, 8.031], [3.182, 0.271, 9.629], [0.926, 0.262, 5.178], [3.523, 6.725, 1.558], [9.2, 1.081, 4.954], [3.547, 6.72, 6.346], [8.688, 8.739, 9.379], [7.138, 9.1, 6.983], [3.38, 6.166, 8.389], [5.61, 10.127, 4.612], [5.345, 4.888, 4.407], [0.805, 8.249, 5.171], [5.258, 5.969, 7.503]], "Si": [[6.581, 1.14, 7.008], [5.94, 3.629, 7.098], [9.446, 2.948, 2.997], [2.544, 5.303, 0.163], [10.145, 1.363, 0.726], [6.155, 9.402, 0.747], [2.619, 2.071, 0.831], [6.618, 6.475, 0.45], [1.099, 5.703, 5.127], [3.143, 3.176, 4.854], [0.364, 3.274, 10.115], [4.323, 8.66, 2.867], [1.181, 7.361, 2.383], [3.092, 1.428, 7.634], [3.834, 6.346, 3.944], [4.826, 0.913, 2.61], [6.532, 2.728, 4.303], [9.594, 5.77, 0.562], [2.221, 4.291, 7.484], [3.322, 0.305, 5.213], [0.589, 0.175, 2.783], [7.619, 0.756, 1.987], [5.28, 1.643, 9.983], [1.545, 4.411, 2.548], [7.607, 3.56, 0.338], [8.84, 8.572, 1.5], [0.473, 2.77, 5.887], [7.928, 5.462, 2.651], [8.605, 4.608, 5.7]]}}, "run_times": ["melt and quenches on learned NEPs in LAMMPS, and an anneal on PET-MAD-S 1.6, 6 runs (126 to 132 atoms): 5,736 to 6,002 s each on 4 vCPUs (AMD EPYC).", "r²SCAN+rVV10 relaxation in VASP, 6 runs (126 to 132 atoms): 414 to 825 s each on 16 vCPUs (AMD EPYC, Intel Xeon).", "r²SCAN response to a field in VASP, 4 runs (130 to 132 atoms): 540 to 1,269 s each on 16 vCPUs (AMD EPYC, Intel Xeon).", "r²SCAN+rVV10 force constants in VASP, 3 runs (130 to 131 atoms): 411 to 687 s each on 16 vCPUs (AMD EPYC, Intel Xeon).", "r²SCAN+rVV10 elastic constants in VASP, 6 runs (126 to 132 atoms): 558 to 804 s each on 16 vCPUs (AMD EPYC, Intel Xeon).", "HSE06 levels in VASP, 4 runs (130 to 132 atoms): 72 to 102 s each on 16 vCPUs (AMD EPYC, Intel Xeon).", "r²SCAN optical spectrum in VASP, 4 runs (130 to 132 atoms): 237 to 371 s each on 16 vCPUs (AMD EPYC, Intel Xeon).", "r²SCAN+rVV10 force constants in VASP, with no result: 344 s on 16 vCPUs (Intel Xeon)."]}